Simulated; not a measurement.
{"formula": "CaGa2SnO6", "space_group": "R3", "property": "refractive index and optical absorption", "method": {"name": "r²SCAN by independent particles, moved to HSE06's gap, without excitons, local fields, phonons or spin–orbit coupling", "program": "dft", "known_error": "In our tests on 54 crystals with direct gaps over 1.2 eV, it missed the refractive index measured below the gap by 3% on average, while Abbe numbers were about a quarter too high, and absorption near the edge was often only half the measured."}, "notes": ["The onsets share the error of HSE06's gap. In our tests on 31 oxides and halides of Zn, Cd, Ga, In, Ge, Sn or Sb, HSE06's gap was nearly always narrower than the measured one, by 0.55 eV on average.", "The remaining notes are on the crystal's structure and ground state.", "The gap in r²SCAN is typically 20 to 30% too narrow, by our tests."], "values": {"refractive_index_at_long_wavelengths": 1.93, "electronic_permittivity": 3.72, "refractive_index_at_589_nm": 1.97, "refractive_index_at_589_nm_by_polarisation": {"across c": 1.98, "along c": 1.94}, "birefringence_at_long_wavelengths": 0.04, "birefringence_at_589_nm": 0.041, "abbe_number": 36, "onset_of_direct_absorption_at_1_per_μm_eV": 4.14, "onset_above_band_gap_eV": 0.26, "onset_of_direct_absorption_at_10_per_μm_eV": 4.87, "direct_absorption_at_589_nm_per_μm": 0, "efficiency_of_an_ideal_solar_cell_0.5_μm_thick_by_direct_absorption_percent": 0.0}, "structure": {"cell": {"a": 5.278, "c": 13.888}, "sites": [["Ca", "3a", 0, 0, 0], ["Ga", "3a", 0, 0, 0.2254], ["Ga", "3a", 0, 0, 0.7276], ["Sn", "3a", 0, 0, 0.5177], ["O", "9b", 0.0327, 0.3407, 0.7949], ["O", "9b", 0.0862, 0.732, 0.2895]], "relaxed_in": "r²SCAN", "starting_structure": "a calculated one from the Alexandria database"}, "ground_state": {"method": "r²SCAN", "program": "dft", "energy_above_hull_meV_per_atom": 79, "magnetic_order": "none"}, "notes_on_the_results": {"notes": ["Every transition is moved up by 1.02 eV, which makes the least direct gap 4.08 eV, as in HSE06. The band gap in HSE06 is 3.89 eV, and without phonons nothing is absorbed between the two.", "The transition across r²SCAN's least direct gap, at Γ, is allowed: its Kane energy 2|p|²/m is 1.05 eV, as a mean over polarisations (1.6 across c and 0.00 along c). That is summed over the 2 transitions within about 0.03 eV of the lowest. Another strong transition lies only 0.05 eV higher, and isn't counted.", "The polarisations' onsets lie close together: their spread, from where one reaches 1 per μm to where all do, is 0.01 eV.", "Up to 11 eV, the mean ε₂, smoothed by 0.1 eV, has peaks of 3.3 at 8.4 eV and 4.8 at 9.9 eV."]}, "run_times": {"this_property": ["HSE06 single point with band energies (10 atoms, 98 k-points, bands at 3 k-points): 18 s on 16 vCPUs (AMD EPYC).", "r²SCAN single point with independent-particle optics (10 atoms, 162 k-points, 81-point k-mesh for the optics, 75 bands, k·p interpolation between the k-points): 18 s on 4 vCPUs (AMD EPYC).", "r²SCAN single point with independent-particle optics (10 atoms, 162 k-points, 1 k-point for the optics, 21 empty bands): 15 s on 4 vCPUs (AMD EPYC).", "Together these used 7.0 vCPU-minutes."]}}